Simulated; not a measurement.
{"formula": "Yb2OsB6", "space_group": "Pbam", "property": "orbital make-up of the electronic states", "method": {"name": "r²SCAN, with Löwdin's projections of the states", "program": "our DFT code", "known_error": "In our tests on 61 crystals, our DFT code and VASP agreed within 0.05 eV on a centre and 1 point on a share nine times in ten, but another choice of orbitals often changes a share by 10 to 60% of itself, and typically moves a centre by 0.1 eV, or by 0.3 for an early metal's d and 0.7 for a metal's p."}, "notes": ["Our DFT code projects the states on free atoms' orbitals, made orthogonal by Löwdin's method, and our own script averages over energy, so counts and shares are approximate.", "A shell's centre is the mean energy of the middle 80% of its filled states, over all its element's atoms, and its marks are the means around their 10% and 90% points. Its count includes its share of the bonds, so a formally empty shell has one too.", "Energies are from the Fermi level, and states are counted down to −12 eV, or −17 for Yb 5d and B 2p. A shell may have gaps between its marks, so its centre is a mean and needn't be a level. Weight in a distant band can pull a mark far out, and the centre too.", "Densities of states are of both spins, and are converged to about 5%, except beside narrow peaks and in dips. Those at the Fermi level are averaged over about 0.1 eV, so beside a steep edge they take in its tail.", "The rest of the states lies in shells that aren't named, such as most elements' outer s, or in no orbital, as between the atoms. Most metals' empty p shells aren't projected on, so their neighbours' counts and shares take in part of that weight.", "The d shell of Yb is wide enough to take in part of the neighbours' states, so its weight in the filled states and at the Fermi level can be too high.", "These states are calculated without spin–orbit coupling, which would split Os 5d and Yb 4f.", "The remaining notes are on the crystal's structure and ground state.", "r²SCAN binds trivalent Yb too weakly, by about 0.6 eV for each Yb atom beyond its usual error, and divalent YbCl₂ by 0.4, in our tests against measurement. It also puts Yb's filled 4f levels too high, which narrows the gap of a compound of divalent Yb or closes it.", "r²SCAN can give a metal moments that are too large, or that the real one lacks, and can choose the wrong order."], "caution": "The crystal's structure or ground state is in some doubt; see the notes after the results.", "values": {"filled_shells": {"Yb 5d": {"electrons_per_atom": 2.0, "centre_eV": -4.59, "lower_mark_eV": -10.5, "upper_mark_eV": -0.9}, "Yb 4f": {"electrons_per_atom": 13.4, "centre_eV": -1.15, "lower_mark_eV": -1.9, "upper_mark_eV": -0.5}, "Os 5d": {"electrons_per_atom": 6.6, "centre_eV": -3.23, "lower_mark_eV": -6.9, "upper_mark_eV": -1.0}, "B 2p": {"electrons_per_atom": 2.4, "centre_eV": -4.08, "lower_mark_eV": -8.7, "upper_mark_eV": -1.2}}, "states_at_the_fermi_level_per_eV_per_atom": 0.78, "mean_states_per_eV_per_atom_in_ranges_from_the_fermi_level": {"−1.5 to 0 eV": 1.85, "−0.3 to 0 eV": 0.48, "0 to 0.3 eV": 0.5, "0 to 1.5 eV": 0.2}, "shares_at_the_fermi_level_percent": {"Yb 4f": 86, "B 2p": 6, "Os 5d": 4, "Yb 5d": 3, "the rest": 1}, "states_at_the_fermi_level_per_eV_per_atom_of_its_element": {"Yb 5d": 0.11, "Yb 4f": 3.0, "Os 5d": 0.29, "B 2p": 0.07}}, "structure": {"cell": {"a": 9.072, "b": 11.44, "c": 3.594}, "sites": [["Yb", "4g", 0.0574, 0.1298, 0], ["Yb", "4g", 0.1778, 0.4144, 0], ["Os", "4g", 0.1381, 0.6795, 0], ["B", "4h", 0.0185, 0.288, 0.5], ["B", "4h", 0.0534, 0.5669, 0.5], ["B", "4h", 0.0993, 0.9721, 0.5], ["B", "4h", 0.1302, 0.815, 0.5], ["B", "4h", 0.2085, 0.2348, 0.5], ["B", "4h", 0.2505, 0.0809, 0.5]], "relaxed_in": "r²SCAN", "starting_structure": "a calculated one from the Materials Project"}, "ground_state": {"method": "r²SCAN", "program": "our DFT code", "energy_above_hull_meV_per_atom": 0, "magnetic_order": "antiferromagnetic", "kind_of_order_is_decided_in_this_method": false}, "notes_on_the_results": {"notes": ["Within 1.5 eV of the Fermi level the density of states, per eV and atom and averaged over about 0.1 eV, is highest (3.86) at −1.15 eV. It stays above half of that from −1.58 to −0.98 eV, which reaches beyond those 1.5 eV. Within 1.5 eV of the Fermi level it is lowest (0.066) at +0.60 eV.", "The remaining notes are on the crystal's structure and ground state.", "The magnetic order is undecided, since the lowest states are too close to rank with confidence.", "Spin–orbit coupling takes the ground state's density of states at the Fermi level from 0.78 to 0.95 per eV per atom. So large a change may come from a sharp peak, and is then unreliable."]}, "run_times": {"this_property": ["Our DFT code, r²SCAN single point with density of states, with its SCF unconverged (36 atoms, 120 k-points, 864-point k-mesh for the density of states, spin-polarised): 9.7 min on 16 vCPUs (AMD EPYC).", "Our DFT code, r²SCAN single point with density of states (36 atoms, 120 k-points, 864-point k-mesh for the density of states, spin-polarised): 18 min on 32 vCPUs (AMD EPYC).", "Together these used 12 vCPU-hours."]}}